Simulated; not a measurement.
{"formula": "Li6NI2Br", "space_group": "I4/m", "property": "refractive index and optical absorption", "method": {"name": "r²SCAN by independent particles, moved to HSE06's gap, without excitons, local fields, phonons or spin–orbit coupling", "program": "dft", "known_error": "In our tests on 54 crystals with direct gaps over 1.2 eV, it missed the refractive index measured below the gap by 3% on average, while Abbe numbers were about a quarter too high, and absorption near the edge was often only half the measured."}, "notes": ["The onsets share the error of HSE06's gap. In our tests on 150 semiconductors to which it gave 1 to 4 eV, HSE06 missed the measured gap by 0.3 eV on average, and was up to about 1 eV too narrow in ionic ones.", "The remaining notes are on the crystal's structure and ground state.", "The gap in r²SCAN is typically 20 to 30% too narrow, by our tests."], "caution": "Some of these results are doubtful; see the notes after them.", "structure": {"cell": {"a": 6.525, "c": 9.29}, "sites": [["Li", "4e", 0, 0, 0.2071], ["Li", "8h", 0.147, 0.2558, 0], ["N", "2a", 0, 0, 0], ["I", "4d", 0, 0.5, 0.25], ["Br", "2b", 0, 0, 0.5]], "relaxed_in": "r²SCAN", "starting_structure": "a calculated one, made by putting other elements into a structure from the Materials Project or the Crystallography Open Database and relaxing it with the learned potential PET-OMat"}, "values": {"refractive_index_at_long_wavelengths": 1.98, "electronic_permittivity": 3.92, "refractive_index_at_589_nm": 2.05, "refractive_index_at_589_nm_by_polarisation": {"across c": 2.05, "along c": 2.06}, "birefringence_at_long_wavelengths": 0.006, "birefringence_at_589_nm": 0.005, "abbe_number": 18, "onset_of_direct_absorption_at_1_per_μm_eV": 3.71, "onset_above_band_gap_eV": 0.17, "onset_of_direct_absorption_at_10_per_μm_eV": 4.2, "direct_absorption_at_589_nm_per_μm": 0, "efficiency_of_an_ideal_solar_cell_0.5_μm_thick_by_direct_absorption_percent": 0.5}, "ground_state": {"method": "r²SCAN", "program": "dft", "energy_above_hull_meV_per_atom": 10, "magnetic_order": "none"}, "notes_on_the_results": {"notes": ["Every transition is moved up by 0.48 eV, which makes the least direct gap 3.67 eV, as in HSE06. The band gap in HSE06 is 3.54 eV, and without phonons nothing is absorbed between the two.", "The transition across r²SCAN's least direct gap, at Γ, is allowed: its Kane energy 2|p|²/m is 3.84 eV, as a mean over polarisations (3.9 across c and 3.7 along c). That is summed over the 3 transitions within about 0.03 eV of the lowest.", "The polarisations' onsets lie close together: their spread, from where one reaches 1 per μm to where all do, is 0.03 eV.", "Up to 11 eV, the mean ε₂, smoothed by 0.1 eV, has peaks of 4.2 at 5.5 eV, 6.1 at 6.9 eV and 6.1 at 8.7 eV.", "Spin–orbit coupling, which is left out, narrows the least direct gap by 0.07 eV, and may move the onsets by as much.", "The remaining notes are on the crystal's structure and ground state.", "The crystal's relaxation began in space group C2/m with 10 atoms in the primitive cell, and ended within 0.03 Å of the higher symmetry of space group I4/m.", "The competing phase LiI in space group P6_3mc has its ions in tetrahedra, and isn't the usual form, which is rock salt."]}, "run_times": {"this_property": ["HSE06 single point with band energies (10 atoms, 3×3×3 k-mesh, bands at 6 k-points): 7 s on 16 vCPUs (Intel Xeon).", "r²SCAN single point with independent-particle optics (10 atoms, 90 k-points, 71 bands, k·p interpolation between the k-points): 53 s on 4 vCPUs (Intel Xeon).", "r²SCAN single point with independent-particle optics (10 atoms, 90 k-points, 1 k-point for the optics, 19 empty bands): 14 s on 4 vCPUs (Intel Xeon).", "Together these used 6.3 vCPU-minutes."]}}